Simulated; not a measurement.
{"formula": "SrLaCuRuO6", "space_group": "Pc", "property": "magnetic ground state among collinear orders", "method": {"name": "r²SCAN", "program": "dft", "known_error": "On insulators without a U in our tests, it told rightly whether a magnet has a net moment or is an antiferromagnet in 124 of 135, missed measured ordered moments by 0.4 μB on average, and gave an order to 9 of 22 that really have none. Its competing phases and elements may have used any of our builds. Put on one zero, their energies agreed within 0.13 meV per atom in nine of ten, but about one magnetic run in fifty ended in another state."}, "notes": ["The moments are spins alone, and a site's is that within a sphere whose radius is about 0.4 of its atom's shortest bond. That holds only a third to three quarters of a 4d or 5d ion's spin.", "A label such as O1 counts that element's sites, in the structure's order.", "r²SCAN binds monovalent Cu in oxides too weakly against divalent Cu and the metal, by about 0.1 eV for each Cu atom in our test against measurement. So it makes Cu₂O unstable against CuO and Cu, though the real one is stable."], "caution": "Some of these results are doubtful; see the notes after them.", "structure": {"cell": {"a": 5.668, "b": 5.689, "c": 9.463, "beta": 126.37}, "sites": [["Sr", "2a", 0, 0.2188, 0], ["La", "2a", 0.4913, 0.2915, 0.5004], ["Cu", "2a", 0.7487, 0.244, 0.2511], ["Ru", "2a", 0.2474, 0.2467, 0.7492], ["O", "2a", 0.0151, 0.4603, 0.784], ["O", "2a", 0.09, 0.0302, 0.2904], ["O", "2a", 0.4208, 0.4851, 0.213], ["O", "2a", 0.4812, 0.0464, 0.7088], ["O", "2a", 0.5621, 0.2667, 1.0015], ["O", "2a", 0.9136, 0.2346, 0.4982]], "relaxed_in": "r²SCAN", "starting_structure": "a calculated one from the Materials Project"}, "values": {"magnetic_order": "antiferromagnetic", "kind_of_order_is_decided_in_this_method": true, "net_moment_μB_per_formula_unit": 0.0, "site_moments_μB": {"Cu": [0.65, -0.65], "Ru": [1.52, -1.52], "O1": [0.16, -0.16], "O2": [0.09, -0.09], "O3": [0.1, -0.1], "O4": [0.17, -0.17], "O5": [0.16, -0.16], "O6": [0.03, -0.03]}, "list_of_orders": [{"order": "the ground state's order (spins opposed in half of the Cu–Ru pairs at 3.84 Å, none at 3.96 Å, all at 3.97 Å, half at 4.02 Å, none of the Ru–Ru pairs at 5.51 Å, all at 5.54 Å and none at 5.56 Å)", "energy_meV_per_magnetic_atom": -2.3}, {"order": "spins opposed in all of the Cu–Ru pairs at 3.84 Å, none at 3.96 Å, none at 3.97 Å, none at 4.02 Å, all of the Ru–Ru pairs at 5.51 Å, all at 5.54 Å and all at 5.56 Å", "energy_meV_per_magnetic_atom": -2.2}, {"order": "spins opposed in half of the Cu–Ru pairs at 3.84 Å, all at 3.96 Å, none at 3.97 Å, half at 4.02 Å, all of the Ru–Ru pairs at 5.51 Å, none at 5.54 Å and all at 5.56 Å", "energy_meV_per_magnetic_atom": -1.7}, {"order": "parallel spins", "energy_meV_per_magnetic_atom": 0}, {"order": "Cu opposed to Ru (spins opposed in all of the Cu–Ru pairs at 3.84 Å, all at 3.96 Å, all at 3.97 Å, all at 4.02 Å, none of the Ru–Ru pairs at 5.51 Å, none at 5.54 Å and none at 5.56 Å)", "energy_meV_per_magnetic_atom": 12.4}]}, "ground_state": {"method": "r²SCAN", "program": "dft", "energy_above_hull_meV_per_atom": 5}, "notes_on_the_results": {"notes": ["By their coarse meshes of k-points, the list's energies can be several meV off.", "In a separate calculation of its elastic constants at 0 K, a strain lowered the structure's energy, so it came out mechanically unstable. These values are for it undistorted.", "Spins are opposed in all of the Cu–Ru pairs at 3.79 Å and in none at 3.82 Å. The pairs that O bridges at over 140° are Cu–O–Ru at 3.79 Å (152°), all opposed; Cu–O–Ru at 3.82 Å (158°), all parallel; and Cu–O–Ru at 3.98 Å (154 to 156°) and 4.05 Å (160 to 161°), half opposed.", "This is the lowest state found from 19 collinear starts. The list's distances and energies, per Cu or Ru atom, are from rougher runs with fewer k-points, on the structure relaxed from parallel spins. With the two compared states relaxed and with the full k-points, this state lies 10.4 meV per Cu or Ru atom below parallel spins. The list leaves out further states, from 0.0 up.", "Without a U, the gap in r²SCAN of a compound with moments on an open d shell can be several times too narrow.", "The ground state leaves out spin–orbit coupling, which is strong on Ru, and can change or remove the moments, and with them the order and any gap."]}}